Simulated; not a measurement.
{"property": "binding energies and charge levels of a defect pair", "host": "monoclinic ZrO₂", "formula": "ZrO2", "space_group": "P2_1/c", "defect": "Cl on a site of O next to Ta on a site of Zr", "symbol": "Cl_O–Ta_Zr", "method": "The defects' values and the gaps are calculated by DFT, and not measured. The main ones are the hybrid HSE06's, with PBE0's and r²SCAN's beside them where those were obtained. The program is the DFT code, a plane-wave PAW code, at 420 eV, with one mean-value k-point in each supercell. In every functional the cell is held at r²SCAN's lattice, and the host's sites and the distances between them are r²SCAN's. At each charge r²SCAN relaxed many starts in the small cell (sites, bonds made or broken, spins and random moves), and the best of those in the main cell. HSE06 then relaxed the best few at the charges that might be stable, with further starts where a carrier might settle on one atom. PBE0, whose gap is wider, relaxed HSE06's lowest states again. Charged cells have Kumagai and Oba's correction (Phys. Rev. B 89, 195205), by our own code, with the static permittivity. Band edges are the perfect crystal's in the same functional, a hybrid's from a coarse mesh plus r²SCAN's change to a fine one, and they aren't shifted to the measured gap. As a check of the size, r²SCAN's lowest structures were relaxed again in the large cell. There is no spin–orbit coupling, dispersion term or vibrational energy. Each run's spin is collinear and fixed. Open shells with no net spin were tried only on dangling bonds in a covalent crystal, or where some moments had turned over by themselves. Holes on separate anions were mostly tried only with parallel spins, so their net spin is undecided.", "known_error": "Against 60 measured levels of pairs, most of them in Si and none a deep one in an oxide, this method's HSE06 missed by 0.09 eV on average and by at most 0.42, so close levels or spins may be in the wrong order, and 14 of the 60 came out metastable or at or beyond a band's edge. Against 18 measured binding energies HSE06 missed by 0.21 eV on average and by at most 0.74, nearly always binding too strongly. Other functionals' values weren't checked against measurements. Levels in wide-gap oxides and nitrides are probably less sure, since they move with the share of exact exchange. The large cell moved about 95% of r²SCAN's levels and bindings by 0.09 eV or less, though it tends to move a layered host's further. Searching 61 defects again, with three times the random moves, found a lower state in HSE06 for 5 of them, by 0.2 to 0.5 eV, and at 7 of 183 stable charges.", "definitions": "The two parts are nearest neighbours of their kinds of site, and an interstitial lies beside its partner or on an atom beside it. A binding energy is the separate parts' energy less the pair's, so it's positive where they attract. At a fixed charge the parts share it in the cheapest way that their counted states allow, which may leave a hole (h⁺) or an electron (e⁻) to the crystal. At a given Fermi level each has its own stable charge, and electrons come and go at that level. A neutral defect is the lowest of its neutral state and its charged ones with their carriers given to the crystal, at the band's edge or self-trapped. Each charge has the lowest sites, shape and spin that were found for it, so a level may join states on unlike sites. Levels are thermodynamic. Stable charges, structures and unlabelled values are HSE06's. A level at or just beyond an edge is of a localised state, and may lie inside the real gap, above all where HSE06's is too narrow. Another functional's values are for the same charges, from its own valence band, and may lie outside its own gap. They're left out where no such state was obtained in it, or its lowest isn't counted. A state isn't counted if a carrier has over 30% of its weight spread on the far half of the atoms, so shallow, hydrogen-like levels are missing, and such a donor or acceptor shows as charged across the gap. Nor is one in which the host breaks down at an extreme charge, by joining its anions with more holes than the parts bring or by further atoms leaving their sites, though most that have a milder charge's shape do count, as do most pairs with v_O at +2. Such states weren't searched in full. A state's energy is its cell's less the perfect cell's, with its electrons exchanged at the valence band's top and no reservoir for its atoms. Its nearest atoms are in Å from its middle. An atom's moment is the spin in its share of the cell, which can be a neighbour's dangling bond's. A small v is a vacancy.", "notes_with_values_in_HSE06_unless_they_name_another_method": ["Some of these results are doubtful; see the notes after them."], "band_gap_eV": {"HSE06": 5.21, "PBE0": 5.97, "r2SCAN": 4.16}, "binding_energies": {"at_fixed_charge": [{"reaction": "Cl_O(+3) + Ta_Zr(+1) → Cl_O–Ta_Zr(+4)", "doubt": "Undecided, since in HSE06 it would move by -0.5 eV with the rearranged states that aren't counted.", "binding_eV": {"HSE06": -0.54, "PBE0": -0.55, "r2SCAN": -0.54, "r2SCAN_in_the_large_cell": -0.59}}, {"reaction": "Cl_O(+1) + Ta_Zr(+1) → Cl_O–Ta_Zr(+2)", "binding_eV": {"HSE06": -0.24, "PBE0": -0.25, "r2SCAN": -0.27, "r2SCAN_in_the_large_cell": -0.27}}, {"reaction": "Cl_O(+1) + Ta_Zr(0) → Cl_O–Ta_Zr(+1)", "binding_eV": {"HSE06": 0.22, "PBE0": 0.22, "r2SCAN": 0.2, "r2SCAN_in_the_large_cell": 0.2}}, {"reaction": "Cl_O(0) + Ta_Zr(0) → Cl_O–Ta_Zr(0)", "binding_eV": {"HSE06": 0.54, "PBE0": 0.54, "r2SCAN": 0.47, "r2SCAN_in_the_large_cell": 0.48}}, {"reaction": "Cl_O(-1) + Ta_Zr(0) + e⁻ → Cl_O–Ta_Zr(-2)", "binding_eV": {"HSE06": 0.82}}], "by_fermi_level_in_HSE06": [{"fermi_level": "the host's own trapped hole's", "reaction": "Cl_O(+3) + Ta_Zr(+1) → Cl_O–Ta_Zr(+4)", "doubt": "Undecided, since in HSE06 it would move by -1.2 eV with the rearranged states that aren't counted.", "binding_eV": {"HSE06": -0.54}}, {"fermi_level": "mid-gap", "reaction": "Cl_O(+1) + Ta_Zr(+1) → Cl_O–Ta_Zr(+2)", "binding_eV": {"HSE06": -0.24}}, {"fermi_level": "the conduction band's bottom", "reaction": "Cl_O(-1) + Ta_Zr(0) + e⁻ → Cl_O–Ta_Zr(-2)", "binding_eV": {"HSE06": 0.82}}], "between_neutral_defects_in_HSE06": {"binding_eV": {"HSE06": 0.54}, "with_their_carriers_in_the_crystal": []}}, "stable_charges_in_HSE06": [4, 2, 1, 0, -2], "charge_transition_levels": [{"transition": "(+4/+2)", "above_valence_band_eV": {"HSE06": 0.4, "PBE0": 0.78, "r2SCAN": -0.32, "r2SCAN_in_the_large_cell": -0.33}, "below_conduction_band_in_HSE06_eV": 4.81}, {"transition": "(+2/+1)", "above_valence_band_eV": {"HSE06": 4.1, "PBE0": 4.49, "r2SCAN": 3.4, "r2SCAN_in_the_large_cell": 3.4}, "below_conduction_band_in_HSE06_eV": 1.11}, {"transition": "(+1/0)", "above_valence_band_eV": {"HSE06": 4.54, "PBE0": 4.94, "r2SCAN": 3.77, "r2SCAN_in_the_large_cell": 3.77}, "below_conduction_band_in_HSE06_eV": 0.67}, {"transition": "(0/-2)", "above_valence_band_eV": {"HSE06": 5.02, "PBE0": 5.42, "r2SCAN": 4.27, "r2SCAN_in_the_large_cell": 4.3}, "below_conduction_band_in_HSE06_eV": 0.19}], "levels_of_metastable_charges_between": [{"transition": "(+4/+3)", "above_valence_band_eV": {"HSE06": 0.67, "r2SCAN": -0.2}, "below_conduction_band_in_HSE06_eV": 4.53}, {"transition": "(+3/+2)", "above_valence_band_eV": {"HSE06": 0.13, "r2SCAN": -0.43}, "below_conduction_band_in_HSE06_eV": 5.08}, {"transition": "(0/-1)", "above_valence_band_eV": {"HSE06": 5.05, "PBE0": 5.46, "r2SCAN": 4.21, "r2SCAN_in_the_large_cell": 4.24}, "below_conduction_band_in_HSE06_eV": 0.16}, {"transition": "(-1/-2)", "above_valence_band_eV": {"HSE06": 4.99, "PBE0": 5.38, "r2SCAN": 4.33, "r2SCAN_in_the_large_cell": 4.35}, "below_conduction_band_in_HSE06_eV": 0.22}], "parts_alone": {"Cl_O": {"stable_charges_in_HSE06": [3, 1, 0, -1], "charge_transition_levels": [{"transition": "(+3/+1)", "above_valence_band_eV": {"HSE06": 0.55, "PBE0": 0.93, "r2SCAN": -0.18, "r2SCAN_in_the_large_cell": -0.17}, "below_conduction_band_in_HSE06_eV": 4.65}, {"transition": "(+1/0)", "above_valence_band_eV": {"HSE06": 4.86, "PBE0": 5.26, "r2SCAN": 4.05, "r2SCAN_in_the_large_cell": 4.04}, "below_conduction_band_in_HSE06_eV": 0.35}, {"transition": "(0/-1)", "above_valence_band_eV": {"HSE06": 5.1, "PBE0": 5.52, "r2SCAN": 4.22, "r2SCAN_in_the_large_cell": 4.22}, "below_conduction_band_in_HSE06_eV": 0.11}], "levels_of_metastable_charges_between": [{"transition": "(+3/+2)", "above_valence_band_eV": {"HSE06": 0.73, "PBE0": 1.1, "r2SCAN": -0.15, "r2SCAN_in_the_large_cell": -0.14}, "below_conduction_band_in_HSE06_eV": 4.48}, {"transition": "(+2/+1)", "above_valence_band_eV": {"HSE06": 0.37, "PBE0": 0.75, "r2SCAN": -0.22, "r2SCAN_in_the_large_cell": -0.21}, "below_conduction_band_in_HSE06_eV": 4.83}]}, "Ta_Zr": {"stable_charges_in_HSE06": [1, 0], "charge_transition_levels": [{"transition": "(+1/0)", "above_valence_band_eV": {"HSE06": 4.57, "PBE0": 4.96, "r2SCAN": 3.87, "r2SCAN_in_the_large_cell": 3.87}, "below_conduction_band_in_HSE06_eV": 0.64}]}}, "states": [{"method": "HSE06", "charge": 4, "stable_for_fermi_levels_eV": [0.0, 0.4], "net_spin_μB": 0, "structure": "One Cl lies between the sites, with 1 O at 1.68 Å and 3 Zr at 2.57 to 2.67 Å. One Ta lies on a 7-fold site of Zr, with 6 O at 1.92 to 2.15 Å. A 3-fold site of O is empty, 1.56 Å from the Cl and 2.31 Å from the Ta. Those two atoms are 3.61 Å apart.", "energy_eV": {"HSE06": -6263.255}, "of_which_Kumagai_Oba_correction_eV": 1.515, "nearest_atoms": ["Cl -0.19 0.07 -1.67", "Ta 0.50 0.33 1.86", "O 0.05 -1.21 -2.74", "O -1.13 1.16 1.29", "O 1.08 1.69 3.11", "O -0.68 -1.16 2.36", "O 1.64 -0.86 0.72", "O 1.57 -0.75 3.36", "O 1.46 1.72 0.52", "O -0.88 2.17 -1.13", "Zr 1.01 -2.19 -0.92", "Zr -2.34 0.75 -0.46", "Zr 1.46 0.39 -3.67", "O -0.35 1.45 -3.90", "O -0.86 -2.90 -1.14", "O -2.79 -0.80 -1.85", "O 2.42 -0.83 -1.91", "O 2.05 1.80 -2.15", "O -3.13 -0.82 0.76"], "next_state_found": {"method": "HSE06", "higher_by_eV": {"HSE06": 0.03}, "net_spin_μB": 0, "structure": "One Cl lies between the sites, with 2 O at 1.71 to 2.15 Å and 3 Zr at 2.48 to 2.94 Å. One Ta lies on a 7-fold site of Zr, with 6 O at 1.94 to 2.21 Å. A 3-fold site of O is empty, 1.63 Å from the Cl and 2.31 Å from the Ta. Those two atoms are 3.50 Å apart."}}, {"method": "HSE06", "charge": 3, "stable_for_fermi_levels_eV": null, "net_spin_μB": 1, "structure": "One Cl lies between the sites, with 9 O at 2.34 to 3.00 Å and 3 Zr at 2.45 to 2.84 Å. One Ta lies on a 7-fold site of Zr, with 6 O at 1.94 to 2.14 Å and 1 Cl at 3.07 Å. A 3-fold site of O is empty, 1.06 Å from the Cl and 2.30 Å from the Ta. Those two atoms are 3.07 Å apart. Its largest moments, in μB, are 0.71 on O and 0.20 on Cl.", "energy_eV": {"HSE06": -6262.581}, "of_which_Kumagai_Oba_correction_eV": 0.884}, {"method": "HSE06", "charge": 2, "stable_for_fermi_levels_eV": [0.4, 4.1], "net_spin_μB": 0, "structure": "One Cl lies 0.48 Å from a 3-fold site of O, with 1 Ta at 2.39 Å, 2 Zr at 2.44 to 2.56 Å and 8 O at 2.63 to 3.08 Å. One Ta lies 0.37 Å from a 7-fold site of Zr, with 6 O at 1.93 to 2.15 Å and 1 Cl at 2.39 Å. Those two atoms are 2.39 Å apart.", "energy_eV": {"HSE06": -6262.451}, "of_which_Kumagai_Oba_correction_eV": 0.465, "nearest_atoms": ["Cl 1.07 0.53 -0.05", "Ta -1.07 -0.53 0.05", "O -2.42 -1.50 1.02", "O 0.21 -1.91 -0.57", "O -1.45 0.98 -1.27", "O -1.99 -1.43 -1.53", "O -0.09 -0.98 1.86", "O -1.81 1.09 1.25", "Zr 2.35 2.55 -0.49", "Zr 1.77 0.05 2.37", "O 3.22 1.27 1.30", "O 1.53 1.80 -2.42", "O 2.81 -1.47 1.08", "O 0.49 3.37 -0.67"], "next_state_found": {"method": "HSE06", "higher_by_eV": {"HSE06": 0.06}, "net_spin_μB": 0, "structure": "One Cl lies 0.63 Å from a 3-fold site of O, with 1 Ta at 2.40 Å, 2 Zr at 2.45 to 2.61 Å and 9 O at 2.58 to 3.09 Å. One Ta lies 0.34 Å from a 7-fold site of Zr, with 6 O at 1.92 to 2.24 Å and 1 Cl at 2.40 Å. Those two atoms are 2.40 Å apart."}}, {"method": "HSE06", "charge": 1, "stable_for_fermi_levels_eV": [4.1, 4.54], "net_spin_μB": 1, "structure": "One Cl lies 0.62 Å from a 3-fold site of O, with 1 Ta at 2.37 Å, 2 Zr at 2.45 to 2.61 Å and 9 O at 2.63 to 3.13 Å. One Ta lies 0.34 Å from a 7-fold site of Zr, with 6 O at 2.03 to 2.20 Å and 1 Cl at 2.37 Å. Those two atoms are 2.37 Å apart. Its largest moments, in μB, are 0.62 on Ta.", "energy_eV": {"HSE06": -6258.35}, "of_which_Kumagai_Oba_correction_eV": 0.157, "nearest_atoms": ["Cl 1.08 -0.47 -0.12", "Ta -1.08 0.47 0.12", "O -2.53 1.47 1.14", "O -0.12 0.93 1.90", "O -2.02 1.37 -1.52", "O 0.22 1.97 -0.55", "O -1.51 -1.07 -1.27", "O -1.89 -1.19 1.31", "Zr 2.29 -2.58 -0.44", "Zr 1.72 -0.09 2.38", "O 3.17 -1.31 1.32", "O 1.50 -1.86 -2.41", "O 2.78 1.44 1.11", "O 3.73 -1.25 -1.32"], "next_state_found": {"method": "HSE06", "higher_by_eV": {"HSE06": 0.07}, "net_spin_μB": 1, "structure": "One Cl lies 0.56 Å from a 3-fold site of O, with 1 Ta at 2.37 Å, 2 Zr at 2.43 to 2.58 Å and 8 O at 2.61 to 3.01 Å. One Ta lies 0.32 Å from a 7-fold site of Zr, with 6 O at 2.03 to 2.30 Å and 1 Cl at 2.37 Å. Those two atoms are 2.37 Å apart. Its largest moments, in μB, are 0.67 on Ta."}}, {"method": "HSE06", "charge": 0, "stable_for_fermi_levels_eV": [4.54, 5.02], "net_spin_μB": 2, "structure": "One Cl lies 0.63 Å from a 3-fold site of O, with 1 Ta at 2.36 Å, 2 Zr at 2.44 to 2.61 Å and 9 O at 2.65 to 3.12 Å. One Ta lies 0.33 Å from a 7-fold site of Zr, with 6 O at 2.10 to 2.22 Å and 1 Cl at 2.36 Å. Those two atoms are 2.36 Å apart. Its largest moments, in μB, are 1.18 on Ta and 0.10 on O.", "energy_eV": {"HSE06": -6253.81}, "of_which_Kumagai_Oba_correction_eV": 0, "nearest_atoms": ["Cl 1.08 -0.46 -0.12", "Ta -1.08 0.46 0.12", "O -2.56 1.49 1.19", "O -0.12 0.94 1.96", "O 0.23 2.01 -0.55", "O -2.04 1.41 -1.57", "O -1.90 -1.23 1.31", "O -1.48 -1.18 -1.33", "Zr 2.28 -2.56 -0.43", "Zr 1.70 -0.08 2.39", "O 3.17 -1.30 1.32", "O 1.50 -1.86 -2.41", "O 2.79 1.45 1.12"], "next_state_found": {"method": "HSE06", "higher_by_eV": {"HSE06": 0.18}, "net_spin_μB": 0, "structure": "One Cl lies 0.59 Å from a 3-fold site of O, with 1 Ta at 2.40 Å, 2 Zr at 2.45 to 2.60 Å and 8 O at 2.62 to 3.07 Å. One Ta lies 0.44 Å from a 7-fold site of Zr, with 6 O at 2.03 to 2.26 Å and 1 Cl at 2.40 Å. Those two atoms are 2.40 Å apart."}}, {"method": "HSE06", "charge": -1, "stable_for_fermi_levels_eV": null, "net_spin_μB": 1, "structure": "One Cl lies 0.59 Å from a 3-fold site of O, with 1 Ta at 2.39 Å, 2 Zr at 2.45 to 2.60 Å and 8 O at 2.62 to 3.08 Å. One Ta lies 0.44 Å from a 7-fold site of Zr, with 6 O at 2.09 to 2.32 Å and 1 Cl at 2.39 Å. Those two atoms are 2.39 Å apart. Its largest moments, in μB, are 0.70 on Ta.", "energy_eV": {"HSE06": -6248.764}, "of_which_Kumagai_Oba_correction_eV": -0.009}, {"method": "HSE06", "charge": -2, "stable_for_fermi_levels_eV": [5.02, 5.21], "net_spin_μB": 0, "structure": "One Ta lies 0.71 Å from a 7-fold site of Zr, with 5 O at 2.01 to 2.23 Å, 1 Cl at 2.46 Å and 1 Zr at 2.69 Å. One Cl lies 0.54 Å from a 3-fold site of O, with 2 Zr at 2.45 to 2.64 Å, 1 Ta at 2.46 Å and 9 O at 2.66 to 3.16 Å. Those two atoms are 2.46 Å apart.", "energy_eV": {"HSE06": -6243.779}, "of_which_Kumagai_Oba_correction_eV": 0.128, "nearest_atoms": ["Ta -1.00 -0.65 0.30", "Cl 1.00 0.65 -0.30", "O 0.27 -0.91 1.84", "O 0.40 -1.90 -0.74", "O -2.87 -1.48 1.02", "O -1.77 1.24 1.06", "O -1.87 -1.20 -1.69", "Zr 2.35 2.67 -0.66", "Zr 1.88 0.23 2.16", "Zr -1.19 -2.30 2.41", "O 1.59 1.99 -2.64", "O 3.30 1.45 1.07", "O -1.46 1.47 -1.69", "O 2.92 -1.30 0.88", "O 0.53 3.55 -0.86", "Zr -2.93 -2.78 -0.53"], "next_state_found": {"method": "HSE06", "higher_by_eV": {"HSE06": 0.33}, "net_spin_μB": 0, "structure": "One Cl lies 0.38 Å from a 3-fold site of O, with 1 Ta at 2.42 Å, 2 Zr at 2.42 to 2.55 Å and 8 O at 2.63 to 3.11 Å. One Ta lies 0.54 Å from a 7-fold site of Zr, with 6 O at 2.01 to 2.43 Å, 1 Cl at 2.42 Å and 1 Zr at 2.78 Å. Those two atoms are 2.42 Å apart."}}, {"method": "HSE06", "charge": -3, "stable_for_fermi_levels_eV": null, "net_spin_μB": 1, "structure": "One Cl lies 0.47 Å from a 3-fold site of O, with 1 Ta at 2.44 Å, 2 Zr at 2.45 to 2.57 Å and 8 O at 2.65 to 3.07 Å. One Ta lies 0.52 Å from a 7-fold site of Zr, with 6 O at 2.01 to 2.41 Å, 1 Cl at 2.44 Å and 1 Zr at 2.78 Å. Those two atoms are 2.44 Å apart. Its largest moments, in μB, are 0.37 on Zr.", "energy_eV": {"HSE06": -6238.255}, "of_which_Kumagai_Oba_correction_eV": 0.317}, {"method": "HSE06", "charge": -4, "stable_for_fermi_levels_eV": null, "net_spin_μB": 0, "structure": "One Cl lies 0.49 Å from a 3-fold site of O, with 1 Ta at 2.45 Å, 2 Zr at 2.47 to 2.57 Å and 8 O at 2.66 to 3.07 Å. One Ta lies 0.51 Å from a 7-fold site of Zr, with 6 O at 2.01 to 2.39 Å, 1 Cl at 2.45 Å and 1 Zr at 2.78 Å. Those two atoms are 2.45 Å apart.", "energy_eV": {"HSE06": -6232.918}, "of_which_Kumagai_Oba_correction_eV": 0.582}], "search": {"charges_tried": [-6, -5, -4, -3, -2, -1, 0, 1, 2, 3, 4, 5, 6, 7, 8], "r2SCAN_relaxations_in_the_small_cell": 875, "r2SCAN_relaxations_in_the_main_cell": 85, "HSE06_relaxations": 35}, "host_crystal": {"lattice": "relaxed in r²SCAN", "primitive_cell_Å": ["5.1540 0.0000 -0.0098", "0.0000 5.2256 0.0000", "-0.8618 0.0000 5.2606"], "atoms_Å": ["Zr 0.9036 0.2201 1.5249", "Zr 3.3885 5.0055 3.7259", "Zr 3.8195 2.8328 1.0956", "Zr 0.4727 2.3927 4.1552", "O -0.1904 3.8812 2.7459", "O 4.4826 1.3444 2.5049", "O 4.0516 1.2684 5.1352", "O 0.2405 3.9572 0.1156", "O 1.6574 0.8734 3.4432", "O 2.6348 4.3522 1.8076", "O 2.2039 3.4861 4.4379", "O 2.0883 1.7394 0.8129"], "static_permittivity_in_r2SCAN_xx_yy_zz": [22.5, 21.0, 16.8], "supercells": {"small": {"atoms": 72, "nearest_image_Å": 9.6}, "main": {"atoms": 144, "nearest_image_Å": 12.5, "matrix": [[-1, -2, -1], [1, -2, 1], [-2, 1, 1]], "k_point": [0.23, -0.23, 0.208]}, "large": {"atoms": 288, "nearest_image_Å": 16}}}, "notes_on_the_results": {"notes_with_values_in_HSE06_unless_they_name_another_method": ["Cl_O(+3) has a state in which atoms of the host have joined or left their sites, which isn't counted, whether the host or a guest holds the further holes. It would lie under the less positive charges for a Fermi level below 0.82 eV. The state that is given lies 0.54 eV above it.", "Cl_O(+5) has a state in which atoms of the host have joined or left their sites, which isn't counted, whether the host or a guest holds the further holes. It would lie under the less positive charges for a Fermi level below 0.39 eV.", "Ta_Zr(+3) has a state in which atoms of the host have joined or left their sites to take the further holes, which isn't counted. It would lie under the less positive charges for a Fermi level below 0.52 eV.", "In HSE06 the host traps a hole by itself, 0.17 eV from the band's edge, so a further one that a defect holds no more than 0.05 eV deeper isn't counted."]}, "run_times": ["search of many r²SCAN relaxations, four at a time, in the small cell, 19 runs (72 atoms): 732 to 1,772 s each on 16 vCPUs (AMD EPYC).", "r²SCAN relaxation, in the main cell, 94 runs: 39 to 752 s each on 8 vCPUs (AMD EPYC, Intel Xeon).", "HSE06 band edges, in the primitive cell (12 atoms): 15 s on 32 vCPUs (AMD EPYC).", "r²SCAN band edges, in the primitive cell, 2 runs (12 atoms): 4 to 33 s each on 32 vCPUs (AMD EPYC).", "HSE06 relaxation, in the main cell, 36 runs: 6 to 32 s each on one H100.", "r²SCAN relaxation, in the large cell, 8 runs: 4 to 10 s each on one H100.", "PBE0 relaxation, in the main cell, 8 runs: 6 to 15 s each on one H100.", "PBE0 band edges, in the primitive cell (12 atoms): 13 s on 32 vCPUs (AMD EPYC)."]}